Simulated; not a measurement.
{"step": "CH2C* → CH2* + C*", "face": "HfN(100)", "about": "Part of a network of reactions for the thermal atomic layer deposition of HfN on itself. The slab was cut from the crystal at rev-vdW-DF2's lattice (a = 4.529 Å), and is 6.9 Å thick, with its lowest 50% of atoms held and Hf and N outermost. In rev-vdW-DF2 it had the lowest surface energy of 6 endings with the film's own formula, of 6 low-index faces that aren't polar, each in its smallest cell. In rev-vdW-DF2's tests of this slab with Cl, CO and an adatom, a finer k-mesh than the energies' moved an energy of adsorption by up to 0.02 eV (1.1%), a wider cell (where the site was the same) by 0.01 eV (0.6%), and more held layers by 0.07 eV (3.0%), where the percentages are of those energies' mean size. Its low work function can bring the program's warning of density in the vacuum, but 7.5 Å more vacuum moved the energies of NH₃, NH₂ and Br by at most 0.001 eV (0.1% of their binding). Vibrations are taken on a rigid slab, so by the reduced mass the stretch of a bond to one of its N, other than H's, can be a quarter or more too low.", "method": "Plane-wave PAW DFT in our DFT code. rev-vdW-DF2 made the structures and vibrations, from starts that learned potentials proposed, and r²SCAN+rVV10, optB88-vdW and RPBE are single points on those structures. optB88-vdW is close kin to rev-vdW-DF2, so their agreement shows little, and RPBE has no dispersion, so it binds large fragments too weakly. A star marks what is adsorbed. Each fragment is alone in its cell on a clean face, where a film that grows is crowded and rough. Energies are electronic, with no zero-point energy unless they say so. The slab is Hf40N40, with its lowest 40 atoms held, in a cell of 1.03 nm² by 22.5 Å, with a dipole correction. Its k-mesh is 2×2 shifted for structures and 3×3 for energies, which are extrapolated from a Gaussian smearing of 0.2 eV. Each energy had a search for lower electronic states. rev-vdW-DF2's also tested for a magnet, and the other methods have spin only where it found one. Wavenumbers are with the slab held still, so by the reduced mass the stretch of a bond to one of its atoms is too low, by up to about half where that atom is much the lighter. Reactants and products are each at their lowest found, and apart, from runs that aren't among those timed here. Atoms count as bonded within 1.22 times the sum of their covalent radii plus 0.1 Å, and hollows of different stacking aren't told apart.", "search": "The learned potential PET-MAD began 18 scans and 40 guesses with the bonds half made, and refined the lowest, which it also tried at 24 other places. Another learned potential climbed from 32 copies of the lowest tops. DFT tried 3 of the lowest paths, and a lower one may exist. Moves between sites and conformers are taken to be faster than the step. One calculator jumped between all these structures, which is the likely cause of any warning on its trajectory's energy.", "known_errors": ["Against 15 barriers of small molecules on Ru, Rh, Ir and NiAl, derived from measurements (three are those of functionals that match molecular beams, one of them RPBE), the mean absolute error was 0.41 eV (46% of the mean size) in rev-vdW-DF2, 0.50 (55%) in r²SCAN+rVV10, 0.35 (39%) in optB88-vdW and 0.16 (18%) in RPBE. On average rev-vdW-DF2 put the 7 from the gas 0.56 eV (77%) too low, the 5 splittings on the surface 0.29 eV (31%) too low and the 3 recombinations 0.28 eV (22%) too high. In rev-vdW-DF2, 29 differences between them of over 0.2 eV (0.87 on average) were 58% off, and 86% had the right sign. So rev-vdW-DF2 missed our pass mark (0.2 eV and 25%, with differences under 50% off and 85% right in sign). RPBE met it. Trends between faces are barely tested. No measured case had a halogen, a precursor or a large ligand, or was on Mo or a silicide.", "A random 162 steps were searched again on PET-MAD alone, about three times as hard and from another seed. In rev-vdW-DF2 its top was over 0.1 eV lower (about 14% of a typical barrier) in 24, and that much higher in 11. Only 10 of the lower ones were converged saddles that lead to the products, and those were at most 0.5 eV lower.", "As a test of the program alone, VASP made r²SCAN+rVV10 single points on the same structures for 1099 steps of smaller fragments without spin. Its barriers differed from our DFT code's by a mean 0.004 eV (0.6% of their mean size), and by at most 0.03."], "outcome": "The top is a saddle that was converged on DFT's forces, with a negative curvature along its mode. DFT relaxations from its two sides gave the structures before and after it. Those could stop at 0.05 eV/Å, so either may be a shelf and no true minimum.", "top_above_the_reactants_eV": {"rev-vdW-DF2": 1.57, "r²SCAN+rVV10": 1.54, "optB88-vdW": 1.58, "RPBE": 1.64, "range": "0.10 eV, 6% of their mean size (0.04 eV without RPBE)"}, "reaction_energy_eV": {"rev-vdW-DF2": 0.68, "r²SCAN+rVV10": 0.47, "optB88-vdW": 0.65, "RPBE": 0.71, "range": "0.24 eV, 38% of their mean size (0.21 eV without RPBE)", "signs": "agree"}, "rates": {"about": "By transition-state theory, at kT/h over the highest in free energy of the top and the two sides, with no tunnelling, diffusion or count of equivalent paths. Where two fragments meet, a constant is per site, and is to be multiplied by both coverages. The adsorbate's atoms vibrate harmonically on a rigid slab, with imaginary modes and those under 50 cm⁻¹ raised to that, which understates the entropy of what is loosely bound.", "°C": [200, 300, 400], "forward": {"rev-vdW-DF2_zero_point_change_to_the_top_eV": -0.05, "rev-vdW-DF2_prefactor_over_the_top_at_300_°C_per_s": "4.2e+12", "log10_rate_constant_per_s": {"rev-vdW-DF2": [-3.7, -0.8, 1.2], "r²SCAN+rVV10": [-3.3, -0.5, 1.5], "optB88-vdW": [-3.7, -0.8, 1.2], "RPBE": [-4.4, -1.4, 0.8], "range": [1.1, 0.9, 0.7], "range_without_RPBE": [0.4, 0.3, 0.3]}}, "backward": {"rev-vdW-DF2_zero_point_change_to_the_top_eV": 0.0, "rev-vdW-DF2_prefactor_over_the_top_at_300_°C_per_s": "5.4e+12", "log10_rate_constant_per_s": {"rev-vdW-DF2": [3.3, 4.9, 6.1], "r²SCAN+rVV10": [1.3, 3.3, 4.7], "optB88-vdW": [2.8, 4.6, 5.8], "RPBE": [2.8, 4.6, 5.8], "range": [2.0, 1.6, 1.4], "range_without_RPBE": [2.0, 1.6, 1.4]}}}, "in_rev-vdW-DF2": {"apart": {"CH2C*": "C to 2 Hf; C to 1 Hf; H to 1 Hf", "CH2*": "C to 2 Hf", "C*": "C to 4 Hf and 1 N"}, "along_the_path": {"before": {"eV_against_the_top_on_the_structures_mesh": -1.42, "parting_C1–C2_Å": 1.54, "bonded": "C to 4 Hf and 1 N; C to 1 Hf"}, "top": {"eV_against_the_top_on_the_structures_mesh": 0.0, "parting_C1–C2_Å": 2.41, "bonded": "C to 4 Hf and 1 N; C to 2 Hf"}, "after": {"eV_against_the_top_on_the_structures_mesh": -0.07, "parting_C1–C2_Å": 2.64, "bonded": "C to 4 Hf and 1 N; C to 2 Hf"}}, "at_the_top": {"bonds_to_the_slab_Å": {"C1–N(s)": [1.41], "C1–Hf(s)": [2.26, 2.29, 2.67, 2.68], "C2–Hf(s)": [2.19, 2.63]}, "own_bonds_Å": {"C2–H3": 1.12, "C2–H4": 1.1}, "bader_charge_e": -1.35, "bader_charges_e": {"C1": -0.52, "C2": -0.76, "H3": -0.07, "H4": 0.0}, "work_function_eV": {"clean": 2.87, "with_it": 3.4}, "d_band_centre_of_the_bonded_atoms_when_clean_eV": 1.44, "largest_move_of_a_slab_atom_Å": 0.39, "wavenumbers_cm-1": "208i 176 301 440 511 520 608 730 797 1311 2784 3008", "structure_Å": "C1 0.00 0.00 1.04; C2 -0.96 1.98 2.02; H3 -0.65 3.04 2.22; H4 -0.78 1.39 2.93; Hf(s) -2.12 1.42 0.25; Hf(s) -1.18 -1.64 -0.04; Hf(s) 1.88 -0.64 -0.05; Hf(s) 0.80 2.36 0.10; N(s) -0.19 0.41 -0.30"}}, "run_times": ["a search for a fragment's poses with the learned potential PET-MAD (84 atoms): 127 s on 16 vCPUs (AMD EPYC).", "a search for a step's saddles with the learned potential PET-MAD (84 atoms): 620 s on 16 vCPUs (Intel Xeon).", "rev-vdW-DF2 search for a saddle and its ends in our DFT code, with the learned potential PET-MAD choosing the steps, 2 runs (84 atoms): 1,005 to 1,385 s each on 16 vCPUs (Intel Xeon).", "rev-vdW-DF2 relaxation of a slab in our DFT code (80 atoms): 41 s on 16 vCPUs (AMD EPYC).", "rev-vdW-DF2 single point on a slab in our DFT code, with a search for lower electronic states, 3 runs (80 to 84 atoms): 29 to 457 s each on 16 vCPUs (AMD EPYC).", "r²SCAN+rVV10 single point on a slab in our DFT code, with a search for lower electronic states, 2 runs (80 to 84 atoms): 392 to 399 s each on 16 vCPUs (Intel Xeon).", "optB88-vdW single point on a slab in our DFT code, with a search for lower electronic states, 2 runs (80 to 84 atoms): 59 to 164 s each on 16 vCPUs (Intel Xeon).", "RPBE single point on a slab in our DFT code, with a search for lower electronic states, 2 runs (80 to 84 atoms): 51 to 136 s each on 16 vCPUs (AMD EPYC, Intel Xeon).", "searches for saddles and their ends with a learned potential, and not DFT (84 atoms): 32 s on one shared H100.", "rev-vdW-DF2 force constants of an adsorbate by finite differences in our DFT code (84 atoms): 425 s on 16 vCPUs (AMD EPYC)."]}